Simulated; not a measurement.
{"title": "On HfF₄(100) with one added HfF₄ unit, Sn(acac)₂ hands one acac to one Hf atom, and leaves with one of the surface's halogen atoms", "sort": "barrier of a ligand exchange", "process": "A model of a step in thermal atomic layer etching. Materials and reagents are varied systematically, so this pair needn't be a known or workable etch.", "equation": "F* + Sn(acac)₂ → acac* + SnF(acac)", "notation": "A star marks what is bound to the surface. Each gas is the one written molecule, though some would condense or form dimers, as those of Al and Ga do strongly. acac is acetylacetonate.", "surface": "HfF₄(100) with one added HfF₄ unit. The reacting atom is the added Hf. It starts with 6 F as neighbours, of which 2 F are terminal. Only paths that hand the ligand to that atom were searched. A deeper search found a form 0.09 eV lower in r²SCAN+rVV10, from which no path was sought.", "series": [{"series": "On fluorides and fluorinated surfaces, Sn(acac)₂ hands one acac to a metal atom, and leaves with one of the surface's halogen atoms", "what_changes": "the surface", "here": "HfF₄(100) with one added HfF₄ unit"}, {"series": "On surfaces of HfF₄, Sn(acac)₂ hands one acac to a metal atom, and leaves with one of the surface's halogen atoms", "what_changes": "the face or the site", "here": "HfF₄(100) with one added HfF₄ unit"}, {"series": "On HfF₄(100) with one added HfF₄ unit, a reagent hands one acac to one Hf atom, and leaves with one of the surface's halogen atoms", "what_changes": "the reagent", "here": "Sn(acac)₂"}], "method": {"slab": "The slab was cut from the crystal, at r²SCAN+rVV10's lattice, as a stoichiometric and nonpolar one whose ending the learned potential PET-MAD chose. Both its sides were relaxed in r²SCAN+rVV10 before its lowest atoms were held. One formula unit was then put on top, in the lowest place that the potential found, as a model of a rough surface. A search with that potential then led to a lower form of its top, which DFT confirmed and relaxed. For this record DFT relaxed all but the 54 held atoms of the slab's 165 (Hf₃₃F₁₃₂), in a periodic cell of 12.51 by 12.51 Å at 104° (1.52 nm²) that is 32.5 Å high.", "dft": "Plane-wave PAW DFT, with a cutoff of 570 eV (around which the plane waves fade out), the Γ point alone, Gaussian smearing of 0.02 eV and a dipole correction. Each gas is one molecule in a box, at the same cutoff. Structures were converged on r²SCAN+rVV10's own forces, to 0.03 eV/Å unless a doubt says otherwise, by our optimiser, in which a learned potential only chooses the next point. Each energy is then a single point with a search for lower electronic states, magnetic ones included. The values in HSE06-D3(BJ), rev-vdW-DF2, RPBE and ωB97M-V are such single points on r²SCAN+rVV10's structures, and not those methods' own minima or saddles. RPBE has no dispersion term, so can put a state that dispersion binds, as it does a large adsorbed molecule, far too high.", "search": "Paths were searched with the potential PET-MAD (PET-MAD-S 1.6, learned from r²SCAN without spin), with D3(BJ) added. From 56 choices of reacting atoms it relaxed 288 poses with the bonds half made, tried to climb from 56 of them to saddles, and drove the bonds from 20 other starts, and found 20 paths, repeats included. The choices were of these sorts: Sn goes to a terminal F of the same Hf atom; Sn goes to a terminal F that isn't bonded to that Hf atom; Sn goes to a bridging F of the same Hf atom; Sn goes to a bridging F that isn't bonded to that Hf atom. 4 of the lowest paths were then tried in DFT. The record gives one that runs downhill from the gas if there is one, and otherwise the lowest, preferring those without side reactions. Each saddle has a negative curvature in DFT, and was followed down on both sides. A lower path, or another reaction altogether, may exist. Any barrier between the gas and the path's start wasn't searched for in DFT. Where a path's products lie above its saddle, it was ranked mostly by their energy in the potential. The potential also searched for deeper bound states, from about 30 starts in which the ligand had already passed.", "zero_point_terms": "They are harmonic, from the vibrations of 14 atoms at and around the reacting bonds, with all the others held. None is given for a value whose free molecule isn't wholly among those atoms.", "warnings": "The optimiser's points go through the program's interface for dynamics, which can warn of a trajectory's energy whenever the search jumps to an unrelated structure. A real change of electronic state at a given structure shows against its single point, and is then listed as a doubt."}, "known_errors": ["This sort missed our check against the temperatures at which chlorosilanes begin to exchange Cl for F on fluoride powders, which tests only an order. Over 14 cases, the path's highest point over the free reagent in r²SCAN+rVV10 put 16 of 22 like pairs (73%) in the measured order, where the mark was 75% and chance gives 50%. No other reagent or sort of surface was tested. Si(CH₃)₄, which doesn't react, lay above SiCl₄ on 5 of the 5 fluorides that have both values, where the mark was 5 of 6. No single step's measured barrier was found.", "A search with twice the effort and another seed led DFT to a highest saddle or a product over 0.1 eV lower in 8 of 28 repeated cases (by up to 1.19 eV), and to another sort of outcome in 3. On bare oxides alone, it found a lower one in 4 of 7. A finer k-mesh changed 14 cases' energies by 0.003 eV on average (0.4% of their mean size), and by at most 0.01.", "Molecules and crystals passed our check of the changes between like cases, against measured or tabulated enthalpies, which include the vibrations that these energies lack. r²SCAN+rVV10's mean errors, with their shares of the enthalpies' mean size, were 0.17 eV (5%) for 19 sublimations of halides, 0.10 eV (9%) for 13 gaseous dimers and adducts, 0.31 eV (33%) for 9 gas reactions that each exchange two to four F for Cl (half of it from InF₃ alone) and 0.33 eV (35%) for 4 reactions that form gaseous acetylacetonates. In the first two groups its values mostly lie above the enthalpies. On r²SCAN+rVV10's structures the four shares were 4, 8, 50 and 52% in HSE06-D3(BJ); 11, 10, 39 and 46% in rev-vdW-DF2; 43, 42, 41 and 53% in RPBE; 4, 5, 35 and 24% in ωB97M-V.", "Energies are electronic ones, extrapolated to no smearing, with no zero-point, thermal or entropy terms and no spin–orbit coupling. They hold for this slab and coverage, and the slab's size wasn't varied for this case."], "doubts": ["Some of these results are doubtful; see the notes after them."], "reacting_bonds": {"site_and_mechanism": "Sn goes to a terminal F of the same Hf atom", "bonds_to_form": ["O187–Hf161", "Sn166–F162"], "bonds_to_break": ["Sn166–O181", "Sn166–O187"], "bonds_free_to_break_or_stay": ["F162–Hf161"]}, "outcome": "One saddle was found on the path. This path's largest rise is from the path's end to the products apart. Off this path, a larger rise is the leaving molecule's desorption (with any later settling of the surface), after the exchange, from the most strongly bound state that a separate search found.", "values": [{"quantity": "barrier", "definition": "The energy of the saddle less that of the path's start.", "eV": {"r²SCAN+rVV10": 0.08, "HSE06-D3(BJ)": 0.06, "rev-vdW-DF2": 0.07, "RPBE": 0.05, "ωB97M-V": 0.11}, "agreement": "The slab's 4 methods with dispersion span 0.05 eV.", "zero_point_term_to_add_eV": {"r²SCAN+rVV10": -0.01}}, {"quantity": "saddle's energy from the gas", "definition": "The energy of the saddle less that of the reactants apart. It's negative where the saddle lies below the gas's level.", "eV": {"r²SCAN+rVV10": -1.6, "HSE06-D3(BJ)": -1.57, "rev-vdW-DF2": -1.36, "RPBE": -0.2, "ωB97M-V": -1.65}, "agreement": "The slab's 4 methods with dispersion agree on the sign, and span 0.29 eV, or 18% of r²SCAN+rVV10's value. RPBE, without dispersion, has the same sign as r²SCAN+rVV10."}, {"quantity": "reverse barrier", "definition": "The energy of the saddle less that of the path's end.", "eV": {"r²SCAN+rVV10": 0.95, "HSE06-D3(BJ)": 0.96, "rev-vdW-DF2": 0.83, "RPBE": 0.62, "ωB97M-V": 0.95}, "agreement": "The slab's 4 methods with dispersion span 0.13 eV, or 14% of r²SCAN+rVV10's value.", "zero_point_term_to_add_eV": {"r²SCAN+rVV10": -0.02}}, {"quantity": "largest rise", "definition": "Each method's own largest rise from one state to a later one, between the reactants and the products, among the path's states that it calculated. In r²SCAN+rVV10 it's from the path's end to the products apart.", "eV": {"r²SCAN+rVV10": 1.48, "HSE06-D3(BJ)": 1.4, "rev-vdW-DF2": 1.22, "RPBE": 0.09, "ωB97M-V": 1.54}, "agreement": "The slab's 4 methods with dispersion span 0.32 eV, or 22% of r²SCAN+rVV10's value."}, {"quantity": "adsorption energy", "definition": "The energy of the path's start less that of the reactants apart. It's negative where the gas binds, before it reacts. Only places near the reacting sites were searched.", "eV": {"r²SCAN+rVV10": -1.69, "HSE06-D3(BJ)": -1.64, "rev-vdW-DF2": -1.43, "RPBE": -0.26, "ωB97M-V": -1.75}, "agreement": "The slab's 4 methods with dispersion agree on the sign, and span 0.32 eV, or 19% of r²SCAN+rVV10's value. RPBE, without dispersion, has the same sign as r²SCAN+rVV10."}, {"quantity": "reaction energy", "definition": "The energy of the products apart less that of the reactants apart. It's negative where the step releases energy. The surface after was relaxed from this path's end, and may not be in its lowest form.", "eV": {"r²SCAN+rVV10": -1.07, "HSE06-D3(BJ)": -1.14, "rev-vdW-DF2": -0.97, "RPBE": -0.73, "ωB97M-V": -1.06}, "agreement": "The slab's 4 methods with dispersion agree on the sign, and span 0.17 eV, or 16% of r²SCAN+rVV10's value. RPBE, without dispersion, has the same sign as r²SCAN+rVV10."}, {"quantity": "reaction energy before anything leaves", "definition": "The energy of the path's end less that of the reactants apart.", "eV": {"r²SCAN+rVV10": -2.56, "HSE06-D3(BJ)": -2.54, "rev-vdW-DF2": -2.19, "RPBE": -0.83, "ωB97M-V": -2.6}, "agreement": "The slab's 4 methods with dispersion agree on the sign, and span 0.41 eV, or 16% of r²SCAN+rVV10's value. RPBE, without dispersion, has the same sign as r²SCAN+rVV10."}, {"quantity": "desorption energy of what leaves", "definition": "The energy of the products apart less that of the path's end. It includes the surface's relaxation afterwards, and no barrier to it was searched for.", "eV": {"r²SCAN+rVV10": 1.48, "HSE06-D3(BJ)": 1.4, "rev-vdW-DF2": 1.22, "RPBE": 0.09, "ωB97M-V": 1.54}, "agreement": "The slab's 4 methods with dispersion agree on the sign, and span 0.32 eV, or 22% of r²SCAN+rVV10's value. RPBE, without dispersion, has the same sign as r²SCAN+rVV10."}, {"quantity": "reaction energy once the surface has settled", "definition": "The same equation's energy, with the surface after in the lowest form that a separate search found for the ligand on that atom. It was relaxed by DFT, at a cutoff of 570 eV throughout, and no path to it was calculated. This record's doubts don't cover that form. It counts from the lower form of the starting surface, and not from the path's own. In that form the metal atom has moved by 1.7 Å, and the value includes that. Any moves count from a rebuilt surface, 0.09 eV below the prepared one in r²SCAN+rVV10, in which the Hf atom has 6 F as neighbours. r²SCAN+rVV10 chose those forms, and in rev-vdW-DF2, RPBE and HSE06-D3(BJ) the path's own starting surface is lower.", "eV": {"r²SCAN+rVV10": -1.23, "rev-vdW-DF2": -1.47, "RPBE": -2.04, "HSE06-D3(BJ)": -1.58, "ωB97M-V": -1.21}, "agreement": "The slab's 4 methods with dispersion agree on the sign, and span 0.37 eV, or 30% of r²SCAN+rVV10's value. RPBE, without dispersion, has the same sign as r²SCAN+rVV10."}, {"quantity": "energy of the deepest bound state that a separate search found", "definition": "From the reactants apart. The potential proposed it, and DFT relaxed it. The way into it wasn't calculated. In it the exchange is done, and the molecule that is to leave is still adsorbed. It has the bonds Hf29–F162 2.03, F142–Sn166 2.45, Hf161–O181 2.06, Hf161–O187 2.10, F162–Sn166 2.21, Sn166–O167 2.11 and Sn166–O173 2.15 Å.", "eV": {"r²SCAN+rVV10": -3.13, "HSE06-D3(BJ)": -3.09, "rev-vdW-DF2": -2.61, "RPBE": -0.88, "ωB97M-V": -3.17}, "agreement": "The slab's 4 methods with dispersion agree on the sign, and span 0.56 eV, or 18% of r²SCAN+rVV10's value. RPBE, without dispersion, has the same sign as r²SCAN+rVV10."}, {"quantity": "rise from that state", "definition": "The energy of the leaving gas and the surface after the step, less that state's. It is the leaving molecule's desorption (with any later settling of the surface), after the exchange, from the most strongly bound state that a separate search found. It matters only if the molecule reaches that state. The other values count from the path's own states.", "eV": {"r²SCAN+rVV10": 2.05, "HSE06-D3(BJ)": 1.95, "rev-vdW-DF2": 1.65, "RPBE": 0.14, "ωB97M-V": 2.11}, "agreement": "The slab's 4 methods with dispersion span 0.46 eV, or 22% of r²SCAN+rVV10's value."}], "notes": ["Where two minima follow each other on the path, the saddle between them wasn't located. They can differ in conformation or in bonding.", "Sn166–O181 parted between intermediate 1 and the path's end, along a rough scan that rose by 0.02 eV at most and stayed below the highest saddle.", "The potential also found a route to the products apart with no saddle, whose top it puts at -1.4 eV, so the gas may be able to leave without crossing this one.", "No rate is given, since the barrier or the vibrations that were calculated don't support one."], "states": {"about": "All of these are r²SCAN+rVV10's, unless a key names another method. An atom's number is its place in the cell, and a bonded neighbour is any atom within about 1.3 times the sum of the covalent radii, which at a saddle can be a mere contact. Energies count from the surface before the step, with any arriving gas far away. An imaginary wavenumber is from DFT's curvature along a direction that the optimiser's model gave, so its size is a lower limit. Stiff vibrations are the harmonic ones above 1300 cm⁻¹, of the atoms around the reacting bonds alone. A slab's gap and edges are those of the whole thin slab at its k-points, surface states and underside included, so they aren't the material's own. Where a molecule has no bound empty level, its LUMO is a state of its box. The dipole is the whole cell's, and is positive where its positive end is on top.", "in_order": [{"state": "the surface before the step", "is": "a minimum", "lengths_Å": {"F162–Hf161": 1.88}, "bonded_neighbours_Å": {"Hf161": "F165 1.87, F162 1.88, F163 2.07, F150 2.08, F164 2.13, F144 2.15", "F162": "Hf161 1.88"}, "bader_charges_e": {"Hf161": 2.89, "F162": -0.68}, "gap_eV": {"r²SCAN+rVV10": 5.66, "HSE06-D3(BJ)": 7.23}, "band_edges_from_the_vacuum_eV": {"r²SCAN+rVV10": {"highest_filled": -10.51, "lowest_empty": -4.85}, "HSE06-D3(BJ)": {"highest_filled": -11.68, "lowest_empty": -4.45}}, "dipole_e_Å": -0.05}, {"state": "the arriving gas", "is": "a molecule of SnC₁₀H₁₄O₄", "lengths_Å": {"Sn166–O181": 2.26, "Sn166–O187": 2.15}, "stiff_vibrations_per_cm": [1401, 1563], "bonded_neighbours_Å": {"Sn166": "O173 2.15, O187 2.15, O167 2.26, O181 2.26", "O181": "C182 1.26, Sn166 2.26", "O187": "C185 1.28, Sn166 2.15"}, "bader_charges_e": {"Sn166": 1.45, "O181": -1.24, "O187": -1.25}, "homo_lumo_gap_eV": {"r²SCAN+rVV10": 3.75, "HSE06-D3(BJ)": 4.62}}, {"state": "the path's start", "is": "a minimum", "energy_eV": -1.69, "lengths_Å": {"O187–Hf161": 2.11, "Sn166–F162": 2.63, "Sn166–O181": 2.35, "Sn166–O187": 2.37, "F162–Hf161": 1.93}, "stiff_vibrations_per_cm": [1331, 1595], "bonded_neighbours_Å": {"Hf161": "F165 1.89, F162 1.93, F150 2.10, F144 2.17, F163 2.19, F164 2.28, O187 2.11", "F162": "Hf161 1.93", "Sn166": "O173 2.15, O167 2.21, O181 2.35, O187 2.37", "O181": "C182 1.25, Sn166 2.35", "O187": "C185 1.34, Hf161 2.11, Sn166 2.37"}, "bader_charges_e": {"Hf161": 2.88, "F162": -0.72, "Sn166": 1.51, "O181": -1.22, "O187": -1.27, "sum over the atoms from the gas": 0.18}, "gap_eV": {"r²SCAN+rVV10": 2.57, "HSE06-D3(BJ)": 3.51}, "dipole_e_Å": 1.2}, {"state": "the saddle", "is": "a saddle", "energy_eV": -1.6, "lengths_Å": {"O187–Hf161": 2.03, "Sn166–F162": 2.44, "Sn166–O181": 2.25, "Sn166–O187": 2.87, "F162–Hf161": 1.97}, "angles_deg": {"Sn166–O187–Hf161": 101, "F162–Hf161–O187": 81, "O181–Sn166–F162": 90, "O187–Sn166–F162": 58, "Hf161–F162–Sn166": 120}, "imaginary_wavenumber_per_cm": 54, "stiff_vibrations_per_cm": [1356, 1553], "bonded_neighbours_Å": {"Hf161": "F165 1.89, F162 1.97, F150 2.09, F144 2.19, F163 2.21, F164 2.31, O187 2.03", "F162": "Hf161 1.97, Sn166 2.44", "Sn166": "O173 2.16, O167 2.18, O181 2.25, F162 2.44", "O181": "C182 1.26, Sn166 2.25", "O187": "C185 1.31, Hf161 2.03"}, "bader_charges_e": {"Hf161": 2.88, "F162": -0.74, "Sn166": 1.51, "O181": -1.23, "O187": -1.27}, "gap_eV": {"r²SCAN+rVV10": 2.76, "HSE06-D3(BJ)": 3.67}, "dipole_e_Å": 1.35}, {"state": "intermediate 1", "is": "a minimum", "energy_eV": -2.25, "lengths_Å": {"O187–Hf161": 2.14, "Sn166–F162": 2.17, "Sn166–O181": 2.42, "Sn166–O187": 4.71, "F162–Hf161": 2.07}, "stiff_vibrations_per_cm": [1334, 1566], "bonded_neighbours_Å": {"Hf161": "F165 1.90, F162 2.07, F150 2.07, F144 2.22, F163 2.26, F164 2.36, O187 2.14, O181 2.15", "F162": "Hf161 2.07, Sn166 2.17", "Sn166": "O167 2.13, O173 2.19, O181 2.42, F162 2.17", "O181": "C182 1.32, Hf161 2.15, Sn166 2.42", "O187": "C185 1.26, Hf161 2.14"}, "bader_charges_e": {"Hf161": 2.88, "F162": -0.75, "Sn166": 1.5, "O181": -1.27, "O187": -1.22}, "gap_eV": {"r²SCAN+rVV10": 3.15, "HSE06-D3(BJ)": 4.05}, "dipole_e_Å": 1.62, "other_bonds_since_the_reactants": "Hf161–O181 formed"}, {"state": "the path's end", "is": "a minimum", "energy_eV": -2.56, "lengths_Å": {"O187–Hf161": 2.11, "Sn166–F162": 2.08, "Sn166–O181": 3.03, "Sn166–O187": 5.3, "F162–Hf161": 2.14}, "stiff_vibrations_per_cm": [1374, 1555], "bonded_neighbours_Å": {"Hf161": "F165 1.90, F150 2.08, F162 2.14, F144 2.21, F163 2.34, F164 2.36, O181 2.08, O187 2.11", "F162": "Sn166 2.08, Hf161 2.14", "Sn166": "F162 2.08, O167 2.11, O173 2.12", "O181": "C182 1.29, Hf161 2.08", "O187": "C185 1.27, Hf161 2.11"}, "bader_charges_e": {"Hf161": 2.88, "F162": -0.76, "Sn166": 1.5, "O181": -1.25, "O187": -1.22}, "gap_eV": {"r²SCAN+rVV10": 3.04, "HSE06-D3(BJ)": 3.93}, "dipole_e_Å": 1.46, "other_bonds_since_the_reactants": "Hf161–O181 formed"}, {"state": "the surface after the step", "is": "a minimum", "lengths_Å": {"O187–Hf161": 2.04}, "stiff_vibrations_per_cm": [1355, 1533], "bonded_neighbours_Å": {"Hf161": "F165 1.89, F150 2.07, F144 2.14, F163 2.22, F164 2.31, O187 2.04, O181 2.05", "O181": "C182 1.28, Hf161 2.05", "O187": "C185 1.29, Hf161 2.04"}, "bader_charges_e": {"Hf161": 2.86, "O181": -1.23, "O187": -1.23}, "gap_eV": {"r²SCAN+rVV10": 3.12, "HSE06-D3(BJ)": 4.03}, "band_edges_from_the_vacuum_eV": {"r²SCAN+rVV10": {"highest_filled": -6.76, "lowest_empty": -3.64}, "HSE06-D3(BJ)": {"highest_filled": -7.26, "lowest_empty": -3.23}}, "dipole_e_Å": 0.96, "other_bonds_since_the_reactants": "Hf161–O181 formed"}, {"state": "the leaving gas", "is": "a molecule of SnC₅H₇O₂F", "lengths_Å": {"Sn166–F162": 1.96}, "bonded_neighbours_Å": {"F162": "Sn166 1.96", "Sn166": "F162 1.96, O167 2.13, O173 2.13"}, "bader_charges_e": {"F162": -0.76, "Sn166": 1.44}, "homo_lumo_gap_eV": {"r²SCAN+rVV10": 3.84, "HSE06-D3(BJ)": 4.66}}]}, "structures": {"about": "Positions in Å of the reacting groups and the atoms that hold them, with the vacuum along +z. The minima and saddles are r²SCAN+rVV10's. The slab is periodic in its plane, so two bonded atoms may be printed a cell apart.", "the path's start": "F144 3.36 0.61 18.38; F150 2.29 -2.25 18.30; Hf161 3.00 -0.98 19.82; F162 4.38 0.06 20.70; F163 1.07 -0.22 19.12; F164 4.90 -1.63 18.73; F165 3.25 -2.60 20.76; Sn166 3.33 1.14 22.86; O167 4.02 -0.90 23.37; C168 3.40 -1.84 23.95; C169 4.01 -3.20 23.84; C170 2.21 -1.67 24.67; C171 1.59 -0.45 24.92; C172 0.38 -0.39 25.81; O173 1.96 0.69 24.46; H174 3.55 -3.93 24.50; H175 5.08 -3.14 24.04; H176 3.90 -3.53 22.80; H177 1.77 -2.55 25.13; H178 0.57 0.31 26.63; H179 0.11 -1.36 26.22; H180 -0.45 0.02 25.24; O181 1.39 2.33 22.26; C182 0.21 1.93 22.18; C183 -0.89 2.95 22.11; C184 -0.16 0.55 22.11; C185 0.67 -0.46 21.76; C186 0.20 -1.86 21.58; O187 1.97 -0.26 21.52; H188 -1.34 2.92 21.11; H189 -0.50 3.95 22.30; H190 -1.68 2.71 22.82; H191 -1.21 0.31 22.21; H192 0.77 -2.53 22.23; H193 0.37 -2.21 20.55; H194 -0.86 -1.96 21.78", "the saddle": "F144 3.33 0.61 18.42; F150 2.25 -2.26 18.33; Hf161 2.98 -1.01 19.85; F162 4.20 0.19 20.81; F163 1.05 -0.21 19.14; F164 4.93 -1.54 18.73; F165 3.54 -2.62 20.66; Sn166 3.53 1.12 22.96; O167 4.04 -0.96 23.34; C168 3.38 -1.88 23.92; C169 3.93 -3.26 23.76; C170 2.21 -1.68 24.67; C171 1.63 -0.44 24.93; C172 0.41 -0.35 25.80; O173 2.05 0.68 24.48; H174 3.44 -3.98 24.42; H175 5.00 -3.25 23.95; H176 3.79 -3.56 22.72; H177 1.75 -2.55 25.12; H178 0.60 0.35 26.61; H179 0.12 -1.32 26.21; H180 -0.41 0.05 25.20; O181 1.67 1.97 22.01; C182 0.44 1.72 22.07; C183 -0.51 2.88 22.01; C184 -0.12 0.41 22.11; C185 0.57 -0.73 21.80; C186 -0.08 -2.06 21.72; O187 1.85 -0.70 21.51; H188 -0.95 2.94 21.01; H189 0.01 3.81 22.22; H190 -1.34 2.74 22.71; H191 -1.19 0.33 22.26; H192 0.41 -2.74 22.42; H193 0.07 -2.49 20.72; H194 -1.14 -2.02 21.93", "the path's end": "F144 3.32 0.62 18.42; F150 2.40 -2.30 18.43; Hf161 3.09 -1.01 19.91; F162 4.87 0.12 20.30; F163 1.06 -0.19 19.08; F164 4.96 -1.74 18.66; F165 4.02 -2.21 21.04; Sn166 5.35 1.70 21.57; O167 7.26 0.81 21.58; C168 7.54 -0.38 21.97; C169 8.87 -0.89 21.50; C170 6.72 -1.19 22.75; C171 5.49 -0.82 23.29; C172 4.73 -1.79 24.13; O173 4.91 0.31 23.12; H174 9.14 -1.82 21.98; H175 9.64 -0.13 21.66; H176 8.82 -1.05 20.42; H177 7.08 -2.18 22.98; H178 4.28 -1.27 24.98; H179 5.34 -2.62 24.48; H180 3.92 -2.20 23.52; O181 2.57 0.52 21.22; C182 1.53 0.77 21.95; C183 1.46 2.16 22.50; C184 0.57 -0.18 22.25; C185 0.63 -1.50 21.78; C186 -0.36 -2.51 22.24; O187 1.51 -1.91 20.96; H188 1.56 2.87 21.68; H189 2.31 2.32 23.17; H190 0.53 2.34 23.04; H191 -0.24 0.10 22.91; H192 -0.95 -2.15 23.08; H193 0.16 -3.43 22.50; H194 -1.02 -2.76 21.40", "the deeper bound state": "Hf29 5.74 -1.92 17.04; F142 9.36 -2.21 18.53; F144 3.34 0.93 18.88; F150 2.12 -2.36 18.43; Hf161 2.82 -1.00 19.82; F162 6.73 -2.02 18.81; F163 1.00 -0.10 19.09; F164 4.43 -1.21 18.50; F165 4.00 -1.98 20.93; Sn166 8.07 -0.73 20.00; O167 8.55 -2.49 21.06; C168 7.89 -3.11 21.98; C169 8.40 -4.49 22.27; C170 6.79 -2.60 22.66; C171 6.21 -1.35 22.44; C172 5.14 -0.86 23.37; O173 6.55 -0.54 21.51; H174 8.05 -5.15 21.48; H175 8.03 -4.86 23.22; H176 9.49 -4.49 22.25; H177 6.36 -3.22 23.43; H178 5.62 -0.32 24.19; H179 4.57 -1.69 23.79; H180 4.48 -0.18 22.84; O181 2.57 0.41 21.30; C182 1.57 0.71 22.05; C183 1.62 2.06 22.67; C184 0.51 -0.16 22.28; C185 0.46 -1.47 21.76; C186 -0.63 -2.40 22.18; O187 1.31 -1.93 20.94; H188 2.56 2.18 23.20; H189 0.78 2.25 23.34; H190 1.61 2.81 21.87; H191 -0.28 0.16 22.94; H192 -1.17 -2.04 23.06; H193 -0.21 -3.39 22.35; H194 -1.34 -2.51 21.35"}, "notes_on_the_results": {"doubts": ["Off the path, the search met a minimum at -1.94 eV in r²SCAN+rVV10, in which bonds have already changed (Sn166–O181 parted). So there may be an easier way, and no value counts from it.", "Another proposed path, which might be lower, came to nothing in DFT. The path has a hump, at which no saddle was found.", "This path leaves the surface 0.25 eV above its lowest form, so its reaction energy, and any rise to its products, overstate what the exchange has to cost from this start once the metal atom can move.", "The gas binds more strongly once one of its Sn–O bonds has opened, which the adsorption energy doesn't count."]}, "run_times": ["search for a molecule's low forms with the learned potential OrbMol-v2, 2 runs (16 to 29 atoms): 108 to 932 s each on 8 vCPUs (AMD EPYC).", "search for the step's paths with the learned potential PET-MAD and D3(BJ) (194 atoms): 22,411 s on 16 vCPUs (AMD EPYC).", "r²SCAN+rVV10 relaxation, with the learned potential PET-MAD choosing the steps, 15 runs (165 to 194 atoms): 128 to 749 s each on 16 vCPUs (AMD EPYC, AMD EPYC 9755, Intel Xeon).", "r²SCAN+rVV10 single point, with a search for lower electronic states, 19 runs (165 to 194 atoms): 160 to 1,004 s each on 16 vCPUs (AMD EPYC, AMD EPYC 9755, Intel Xeon, Intel Xeon 6975P-C).", "r²SCAN+rVV10 relaxation of a molecule in the DFT code, with the learned potential PET-MAD choosing the steps, 2 runs (29 atoms): 73 to 370 s each on 16 vCPUs (AMD EPYC).", "r²SCAN+rVV10 single point of a molecule in the DFT code, with a search for lower electronic states, 2 runs (29 atoms): 47 s each on 16 vCPUs (AMD EPYC).", "r²SCAN+rVV10 search for saddles and their ends in the DFT code, with the learned potential PET-MAD choosing the steps (194 atoms): 11,213 s on 16 vCPUs (Intel Xeon).", "r²SCAN+rVV10 relaxation of a molecule in the DFT code, with the learned potential PET-MAD choosing the steps, 2 runs (16 atoms): 47 to 56 s each on 8 vCPUs (AMD EPYC).", "r²SCAN+rVV10 single point of a molecule in the DFT code, with a search for lower electronic states, 3 runs (16 atoms): 43 to 54 s each on 8 vCPUs (AMD EPYC).", "rev-vdW-DF2 single point of a molecule in the DFT code, with a search for lower electronic states, 2 runs (29 atoms): 32 to 41 s each on 16 vCPUs (AMD EPYC).", "RPBE single point of a molecule in the DFT code, with a search for lower electronic states, 2 runs (29 atoms): 17 to 22 s each on 16 vCPUs (AMD EPYC, Intel Xeon).", "HSE06-D3(BJ) single point of a molecule in the DFT code, with a search for lower electronic states, 4 runs (16 to 29 atoms): 10 to 19 s each on one H200.", "ωB97M-V single point of a molecule in the DFT code, with a search for lower electronic states, 2 runs (16 to 29 atoms): 19 to 26 s each on one H100.", "rev-vdW-DF2 single point of a molecule in the DFT code, with a search for lower electronic states, 2 runs (16 atoms): 34 to 44 s each on 8 vCPUs (AMD EPYC).", "RPBE single point of a molecule in the DFT code, with a search for lower electronic states, 2 runs (16 atoms): 20 to 27 s each on 8 vCPUs (AMD EPYC).", "rev-vdW-DF2 single point, with a search for lower electronic states, 5 runs (165 to 194 atoms): 122 to 268 s each on 16 vCPUs (AMD EPYC, AMD EPYC 9755, Intel Xeon).", "RPBE single point, with a search for lower electronic states, 5 runs (165 to 194 atoms): 95 to 261 s each on 16 vCPUs (AMD EPYC, AMD EPYC 9755, Intel Xeon).", "HSE06-D3(BJ) single point, with a search for lower electronic states (165 atoms): 23 s on one H200.", "ωB97M-V single point, with a search for lower electronic states (165 atoms): 68 s on one H200.", "rev-vdW-DF2 single points on 5 structures in the DFT code, with a search for lower electronic states (194 atoms): 646 s on 16 vCPUs (AMD EPYC).", "RPBE single points on 5 structures in the DFT code, with a search for lower electronic states (194 atoms): 1,390 s on 16 vCPUs (Intel Xeon).", "HSE06-D3(BJ) single points on 5 structures in the DFT code, with a search for lower electronic states (194 atoms): 163 s on one H100.", "ωB97M-V single points on 5 structures in the DFT code, with a search for lower electronic states (194 atoms): 454 s on one H100.", "r²SCAN+rVV10 force constants by finite differences in the DFT code, 8 runs (29 to 194 atoms): 400 to 2,699 s each on 16 vCPUs (AMD EPYC, Intel Xeon).", "r²SCAN+rVV10 force constants by finite differences in the DFT code (16 atoms): 155 s on 8 vCPUs (AMD EPYC).", "HSE06-D3(BJ) single point, with a search for lower electronic states, 4 runs (165 to 194 atoms): 26 to 38 s each on one H100.", "ωB97M-V single point, with a search for lower electronic states, 4 runs (165 to 194 atoms): 86 to 106 s each on one H100.", "search for bound states with the learned potential PET-MAD and D3(BJ) (194 atoms): 514 s on 16 vCPUs (Intel Xeon).", "search for low forms with the learned potential PET-MAD and D3(BJ), 3 runs (160 to 178 atoms): 2,446 to 6,063 s each on 16 vCPUs (AMD EPYC, Intel Xeon).", "search for low forms with the learned potential PET-MAD and D3(BJ) (165 atoms): 3,298 s on 32 vCPUs (AMD EPYC).", "r²SCAN+rVV10 relaxation of a molecule in the DFT code, with the learned potential OrbMol-v2 choosing the steps, 2 runs (16 to 29 atoms): 28 to 823 s each on 16 vCPUs (AMD EPYC).", "ωB97M-V single point of a molecule in the DFT code, with a search for lower electronic states, 2 runs (16 to 29 atoms): 23 to 29 s each on one H200."]}